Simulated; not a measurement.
{"molecule": "Hf(NEt2)", "what": "The cross section and rate for the ionisation of (diethylamido)hafnium by electrons, with its polarisability, in the gas", "formula": "C4H10HfN", "ligands": {"NEt2": "diethylamido"}, "about": "Each species is calculated as one molecule in vacuum, in its lowest form found. Molecules are chosen to fill series, and some have never been made.", "series": ["The ions of M(NEt2), in the gas", "The ions of HfX, in the gas", "The ions of HfClₙ(NEt2), in the gas", "The ions of Hf(NEt2)ₙ, in the gas"], "method": {"structure": "The lowest form found of the neutral, a doublet, from starts that the learned potential OrbMol-v2 proposed. It was relaxed in ωB97X-D3(BJ), in PySCF.", "cross_section": "The binary-encounter-Bethe (BEB) model of Kim and Rudd (Phys. Rev. A 50, 3954), a formula with no fitted constant, on the binding and kinetic energies of Hartree–Fock orbitals from PySCF 2.15.1. Those are in def2-TZVP. The level with the largest share (91%) of the orbital that ωB97X-D3(BJ)'s ion lacks is moved to ωB97M-V's vertical ionisation energy, as is any that lies above that, and the others keep Hartree–Fock's energies, which are often too deep. The rates depend strongly on those levels, so they're rougher than the peak. It's the total over all the ions that a collision gives, but leaves out excitation followed by autoionisation. Orbitals of like energies are listed together. Atoms beyond Ne have that basis uncontracted, and SBKJC core potentials, after Huo and Kim (Chem. Phys. Lett. 319, 576). Ionisation from those cores is left out.", "on_G₀W₀'s_levels": "The same sum, on ωB97X-D3(BJ)'s orbitals in that basis, with their binding energies from PySCF's G₀W₀ (density-fitted, by analytic continuation), and with no level moved. Each estimates a band of the photoelectron spectrum, without spin–orbit coupling, though beyond about 20 eV a real band often breaks up into satellites. Levels that DFT puts deeper than 40 eV only keep DFT's energies, and are marked so. A level's make-up is Löwdin's, in the free atoms' orbitals. Each spin has levels of its own, which only roughly stand for the ion's multiplets.", "dipole_and_polarisability": "ωB97M-V without its VV10 term, in PySCF, with all electrons in x2c-TZVPPall and diffuse functions. The polarisability is the electronic part alone, from the dipole in small static fields."}, "checks_against_measurements": ["On 1 measured peak cross section of a transition metal's compound, BEB on Hartree–Fock's levels is off by 0.30 Å² (2.0%), but that is too few to judge. BEB on G₀W₀'s levels is off by 9.7%.", "The rates, and the cross sections away from the peak, aren't checked.", "On 23 measured first photoelectron bands of transition metals' compounds (mostly closed shells), G₀W₀ is off by a mean of 0.25 eV (2.6%) and at most 0.7 eV, which passes the limit of 5% that was set beforehand. Their deeper levels aren't checked.", "On 16 measured polarisabilities (of hydrides, halides, three metallocenes and OsO4), ωB97M-V is off by a mean of 0.31 Å³ (3.6%), which passes the limit of 6% that was set beforehand, as do its trends. It had no case like this one, so this counts as unchecked."], "doubts": ["Some of these results are doubtful; see the notes after them."], "vertical_ionisation_energy_eV": {"ωB97M-V": 5.91, "PBE0-D3(BJ)": 5.88, "r²SCAN-D4": 5.85, "B2GP-PLYP-D3(BJ)": 5.86, "CCSD(T)": 5.91}, "Hartree–Fock_orbitals_[binding_eV,kinetic_eV,electrons]": [[5.8, 9.4, 1, "moved to the ionisation energy"], [6.8, 14.4, 1], [7.4, 33.8, 1, "moved to the ionisation energy"], [9.5, 39.7, 1], [9.7, 41.7, 1], [12.0, 40.5, 2], [13.2, 32.6, 2], [13.7, 32.1, 2], [14.0, 29.1, 2], [14.4, 28.6, 2], [15.5, 32.0, 3], [15.6, 29.4, 3], [17.5, 27.6, 2], [17.9, 26.1, 2], [21.0, 37.5, 2], [23.5, 34.9, 2], [26.2, 39.3, 2], [27.9, 36.5, 2], [32.2, 45.8, 2], [43.1, 44.1, 2], [44.7, 42.9, 4], [80.8, 33.1, 2], [305.8, 435.9, 8], [422.5, 601.9, 2]], "BEB_cross_section_Å²": {"8 eV": 1.73, "10 eV": 3.38, "12 eV": 4.85, "15 eV": 6.94, "20 eV": 10.8, "30 eV": 15.8, "50 eV": 19.2, "70 eV": 19.6, "100 eV": 18.5, "200 eV": 14.3, "500 eV": 8.22, "1000 eV": 4.95}, "its_peak": {"eV": 64, "Å²": 19.6}, "BEB_rate_coefficient_for_Maxwellian_electrons_m³_per_s": {"kT = 2 eV": {"value": 3.9e-15, "with_the_methods'_highest_and_lowest_ionisation_energies": [3.9e-15, 4e-15]}, "kT = 3 eV": {"value": 1.5e-14, "with_the_methods'_highest_and_lowest_ionisation_energies": [1.5e-14, 1.5e-14]}, "kT = 5 eV": {"value": 5.4e-14, "with_the_methods'_highest_and_lowest_ionisation_energies": [5.4e-14, 5.5e-14]}, "kT = 10 eV": {"value": 1.9e-13, "with_the_methods'_highest_and_lowest_ionisation_energies": [1.9e-13, 1.9e-13]}}, "on_G₀W₀'s_levels": {"G₀W₀_levels_[binding_eV,kinetic_eV,electrons,make-up]": [[5.7, 32.7, 1, "96% Hf 5d"], [6.2, 12.1, 1, "86% Hf 6s"], [6.8, 13.8, 1, "84% Hf 6s"], [8.7, 41.7, 2, "62% N 2p"], [11.0, 41.5, 2, "33% N 2p, 30% C 2p"], [12.5, 32.9, 2, "50% C 2p, 40% H 1s"], [12.8, 32.9, 2, "60% C 2p, 29% H 1s"], [13.2, 29.9, 2, "51% C 2p, 41% H 1s"], [13.6, 29.2, 2, "57% C 2p, 36% H 1s"], [14.4, 31.4, 4, "63% C 2p, 21% H 1s"], [14.6, 31.5, 2, "60% C 2p, 24% H 1s"], [16.3, 27.3, 4, "56% C 2p, 21% H 1s"], [18.8, 38.3, 2, "32% H 1s, 31% C 2p"], [21.0, 36.0, 2, "36% C 2s, 31% H 1s"], [22.9, 40.3, 2, "41% C 2s, 26% H 1s"], [24.4, 37.6, 2, "58% C 2s, 25% H 1s"], [27.3, 46.3, 2, "37% N 2s, 32% C 2s"], [39.5, 43.9, 2, "100% Hf 5p"], [40.6, 43.2, 4, "98% Hf 5p", "DFT's"], [72.6, 33.6, 2, "99% Hf 5s", "DFT's"], [279.9, 435.5, 8, "99% C 1s", "DFT's"], [391.6, 601.4, 2, "100% N 1s", "DFT's"]], "BEB_cross_section_Å²": {"8 eV": 1.57, "10 eV": 3.32, "12 eV": 4.9, "15 eV": 7.44, "20 eV": 11.9, "30 eV": 17.5, "50 eV": 21.3, "70 eV": 21.6, "100 eV": 20.4, "200 eV": 15.6, "500 eV": 8.94, "1000 eV": 5.37}, "its_peak": {"eV": 63, "Å²": 21.6}, "BEB_rate_coefficient_for_Maxwellian_electrons_m³_per_s": {"kT = 2 eV": 3.8e-15, "kT = 3 eV": 1.5e-14, "kT = 5 eV": 5.8e-14, "kT = 10 eV": 2e-13}, "agreement": "Its first level, at 5.67 eV, is 2% below ωB97M-V's vertical ionisation energy without its spin–orbit shift. Its peak is 10% above that on Hartree–Fock's levels, and its rate at kT = 3 eV is 1% above theirs."}, "in_ωB97M-V": {"dipole_moment_D": 1.32, "mean_polarisability_Å³": 22.4}, "atoms_in_ωB97X-D3(BJ)_Å": "Hf 0.000 0.000 0.000; C -1.071 3.932 0.267; C 0.027 2.936 0.636; N -0.467 1.628 1.037; C -1.312 1.541 2.219; C -0.629 1.991 3.509; H -1.718 3.519 -0.524; H -1.706 4.176 1.133; H -0.632 4.874 -0.098; H 0.678 3.365 1.419; H 0.684 2.781 -0.242; H -2.250 2.107 2.070; H -1.619 0.482 2.323; H -0.373 3.062 3.481; H -1.293 1.832 4.373; H 0.300 1.423 3.672", "notes_on_the_results": {"doubts": ["In the reference determinant of CCSD(T), Hf(NEt2)⁺ at the neutral's structure is a mixture of spins (⟨S²⟩ is 0.47, against 0.00 for a pure singlet), which makes CCSD(T) and B2GP-PLYP-D3(BJ) less sure."]}, "run_times": ["ωB97X-D3(BJ) relaxations of a neutral species, with its vibrations, and its single points in four functionals and with spin–orbit coupling, and its ions at that structure, its Hartree–Fock orbitals and its dipole in small fields, in PySCF (16 atoms): 1,585 s on 8 vCPUs (Intel Xeon).", "ωB97X-D3(BJ) single points of a neutral and its cation, with the neutral's Hartree–Fock orbitals and G0W0 levels, in PySCF (16 atoms): 276 s on 8 vCPUs (AMD EPYC)."]}